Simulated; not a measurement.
{"formula": "Sc2InAl", "space_group": "I4/mmm", "property": "a calculation that gave no result", "of": {"calculation": "magnetocrystalline anisotropy", "settings": {"functional": "r2SCAN", "self-consistent": false}}, "method": {"name": "magnetocrystalline anisotropy, for the crystal as relaxed in r²SCAN", "program": "dft"}, "notes": ["The remaining notes are on the crystal's structure and ground state.", "r²SCAN can give a metal moments that are too large, or that the real one lacks, and can choose the wrong order."], "caution": "The crystal's structure or ground state is in some doubt; see the notes after the results.", "structure": {"cell": {"a": 4.406, "c": 8.566}, "sites": [["Sc", "4d", 0, 0.5, 0.25], ["In", "2a", 0, 0, 0], ["Al", "2b", 0, 0, 0.5]], "relaxed_in": "r²SCAN", "starting_structure": "a calculated one from the Alexandria database"}, "ground_state": {"method": "r²SCAN", "program": "dft", "energy_above_hull_meV_per_atom": 17, "magnetic_order": "antiferromagnetic"}, "notes_on_the_results": {"notes": ["The anisotropy is not settled, since the spins' response to spin–orbit coupling could not be solved.", "The remaining notes are on the crystal's structure and ground state.", "Another structure of this formula, one from Alexandria in space group P4/mmm, lies 8 meV per atom below the crystal."]}, "run_times": {"this_calculation": ["r²SCAN single point with force-theorem magnetic anisotropy, stopped by an error (8 atoms, 216 k-points, spin-polarised): 11 s on 16 vCPUs (AMD EPYC)."]}}